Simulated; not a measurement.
{"formula": "Na3Cr3SiS8", "space_group": "R-3m", "property": "a calculation that gave no result", "of": {"calculation": "magnetocrystalline anisotropy", "settings": {"functional": "r2SCAN", "self-consistent": false}}, "method": {"name": "magnetocrystalline anisotropy, for the crystal as relaxed in r²SCAN", "program": "dft"}, "notes": ["The remaining notes are on the crystal's structure and ground state.", "r²SCAN can choose the wrong magnetic order, or give one to a crystal that really has none."], "caution": "The crystal's structure or ground state is in some doubt; see the notes after the results.", "structure": {"cell": {"a": 6.984, "c": 19.878}, "sites": [["Na", "9d", 0.5, 0, 0.5], ["Cr", "9e", 0.5, 0, 0], ["Si", "3a", 0, 0, 0], ["S", "6c", 0, 0, 0.2666], ["S", "18h", 0.1609, 0.8391, 0.0646]], "relaxed_in": "r²SCAN", "starting_structure": "a calculated one from the Alexandria database"}, "ground_state": {"method": "r²SCAN", "program": "dft", "energy_above_hull_meV_per_atom": 13, "magnetic_order": "antiferromagnetic"}, "notes_on_the_results": {"notes": ["The anisotropy is not settled, since the spins' response to spin–orbit coupling comes out unstable. An unstable response may be the method's fault, or the calculated collinear order may be no minimum.", "The remaining notes are on the crystal's structure and ground state.", "In its magnetic order, a distortion strains the crystal by up to 0.3% and shifts atoms by up to 0.03 Å, which is averaged out in the structure that is given.", "Without a U, the gap in r²SCAN of a compound with moments on an open d shell can be several times too narrow."]}, "run_times": {"this_calculation": ["r²SCAN single point with force-theorem magnetic anisotropy, stopped by an error, 3 runs (30 atoms, 18 k-points, spin-polarised): 2.5 to 3.1 min each on 16 vCPUs (Intel Xeon), summing to 8.2 min."]}}